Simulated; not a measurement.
{"series": "Core levels of the products of the adsorption of the compounds MF3 on Si(100)-(2×1), with one F on each dimer atom", "what_changes": "the central atom M", "about": "These values are gathered from the members' own records, and the series may have further members that aren't given here. A pair of members is compared in the methods that have both. The methods disagree on it if two put it in opposite orders, each by more than any stated margin, and it's otherwise too close to tell if one is within that margin. Signs are counted likewise. A percentage is null where the mean size is within the margin. Agreement between methods doesn't show that they're right.", "quantities": [{"quantity": "F 1s binding energy from the clean face's vacuum level, in eV", "methods_and_checks": ["Plane-wave PAW DFT in VASP 6.6.1, as the difference of total energies with and without a core hole, corrected on a surface for the hole's periodic images. Each functional takes the same structure, which r²SCAN+rVV10 in our DFT code relaxed, mostly from a learned potential's proposal. Each element's binding energies are tied to one measured line, so the functionals' agreement on their size shows little, and it's their changes between members that test them. The runs have a frozen core, and on our test molecules r²SCAN's 2p shifts of Al, Si, P and S were on average 6 to 7% larger than all-electron PySCF's, by up to 0.6 eV, and some metals' were off by as large a share or more. A small shift whose initial- and final-state parts nearly cancel can be off by a larger one. A member with unlike atoms of an element gives the sort that its note names. Unless the quantity names an element, that atom can be of another element from one member to the next, as the one that binds comes first. Outside metals each face has its own zero, its vacuum level, so a change of binding energy between faces includes that of their potentials, and spectra wouldn't show it as it stands. Members can differ in their site and coverage, and their own records have the known errors."], "members": [{"member": "NF3", "note": "1s of F, bonded to Si of the surface", "r²SCAN": 693.09, "HSE06": 693.07, "PBEsol": 692.97}, {"member": "ClF3", "note": "1s of F, bonded to Si of the surface", "r²SCAN": 692.34, "HSE06": 692.29, "PBEsol": 692.18}], "agreement": {"margin": 0.1, "all methods": {"on_each_member's_sign": {"agree": 2, "disagree": 0}, "on_each_pair's_order": {"agree": 1, "disagree": 0}}, "HSE06 against r²SCAN": {"on_each_member's_sign": {"agree": 2, "disagree": 0}, "on_each_pair's_order": {"agree": 1, "disagree": 0}, "mean_difference": -0.035, "mean_absolute_difference_as_percent_of_the_mean_size": 0.0, "mean_absolute_difference_in_changes_between_members_as_percent_of_their_mean_size": 4.0}, "PBEsol against r²SCAN": {"on_each_member's_sign": {"agree": 2, "disagree": 0}, "on_each_pair's_order": {"agree": 1, "disagree": 0}, "mean_difference": -0.14, "mean_absolute_difference_as_percent_of_the_mean_size": 0.0, "mean_absolute_difference_in_changes_between_members_as_percent_of_their_mean_size": 5.3}}}, {"quantity": "shift of the named atom's line from the free molecule's, in eV", "methods_and_checks": ["Plane-wave PAW DFT in VASP 6.6.1, as the difference of total energies with and without a core hole, corrected on a surface for the hole's periodic images. Each functional takes the same structure, which r²SCAN+rVV10 in our DFT code relaxed, mostly from a learned potential's proposal. Each element's binding energies are tied to one measured line, so the functionals' agreement on their size shows little, and it's their changes between members that test them. The runs have a frozen core, and on our test molecules r²SCAN's 2p shifts of Al, Si, P and S were on average 6 to 7% larger than all-electron PySCF's, by up to 0.6 eV, and some metals' were off by as large a share or more. A small shift whose initial- and final-state parts nearly cancel can be off by a larger one. A member with unlike atoms of an element gives the sort that its note names. Unless the quantity names an element, that atom can be of another element from one member to the next, as the one that binds comes first. Outside metals each face has its own zero, its vacuum level, so a change of binding energy between faces includes that of their potentials, and spectra wouldn't show it as it stands. Members can differ in their site and coverage, and their own records have the known errors."], "members": [{"member": "NF3", "note": "1s of F, bonded to Si of the surface; counted from free NF3's F bonded to N", "r²SCAN": -1.71, "HSE06": -1.79, "PBEsol": -1.8}, {"member": "ClF3", "note": "2p3/2 of Cl, bonded to Si of the surface; counted from free ClF3's Cl bonded to 3 F", "r²SCAN": -7.05, "HSE06": -7.36, "PBEsol": -6.91}], "agreement": {"margin": 0.1, "all methods": {"on_each_member's_sign": {"agree": 2, "disagree": 0}, "on_each_pair's_order": {"agree": 1, "disagree": 0}}, "HSE06 against r²SCAN": {"on_each_member's_sign": {"agree": 2, "disagree": 0}, "on_each_pair's_order": {"agree": 1, "disagree": 0}, "mean_difference": -0.195, "mean_absolute_difference_as_percent_of_the_mean_size": 4.5, "mean_absolute_difference_in_changes_between_members_as_percent_of_their_mean_size": 4.3}, "PBEsol against r²SCAN": {"on_each_member's_sign": {"agree": 2, "disagree": 0}, "on_each_pair's_order": {"agree": 1, "disagree": 0}, "mean_difference": 0.025, "mean_absolute_difference_as_percent_of_the_mean_size": 2.6, "mean_absolute_difference_in_changes_between_members_as_percent_of_their_mean_size": 4.3}}}, {"quantity": "shift from the substrate's own line, of a surface atom that the species has changed, in eV", "methods_and_checks": ["Plane-wave PAW DFT in VASP 6.6.1, as the difference of total energies with and without a core hole, corrected on a surface for the hole's periodic images. Each functional takes the same structure, which r²SCAN+rVV10 in our DFT code relaxed, mostly from a learned potential's proposal. Each element's binding energies are tied to one measured line, so the functionals' agreement on their size shows little, and it's their changes between members that test them. The runs have a frozen core, and on our test molecules r²SCAN's 2p shifts of Al, Si, P and S were on average 6 to 7% larger than all-electron PySCF's, by up to 0.6 eV, and some metals' were off by as large a share or more. A small shift whose initial- and final-state parts nearly cancel can be off by a larger one. A member with unlike atoms of an element gives the sort that its note names. Unless the quantity names an element, that atom can be of another element from one member to the next, as the one that binds comes first. Outside metals each face has its own zero, its vacuum level, so a change of binding energy between faces includes that of their potentials, and spectra wouldn't show it as it stands. Members can differ in their site and coverage, and their own records have the known errors."], "members": [{"member": "NF3", "note": "2p3/2 of surface Si bonded to F, and to 2 F and N of the species", "r²SCAN": 4.2, "HSE06": 4.13, "PBEsol": 3.78}, {"member": "ClF3", "note": "2p3/2 of surface Si bonded to F and 2 Si, and to F of the species", "r²SCAN": 2.17, "HSE06": 2.14, "PBEsol": 1.94}], "agreement": {"margin": 0.1, "all methods": {"on_each_member's_sign": {"agree": 2, "disagree": 0}, "on_each_pair's_order": {"agree": 1, "disagree": 0}}, "HSE06 against r²SCAN": {"on_each_member's_sign": {"agree": 2, "disagree": 0}, "on_each_pair's_order": {"agree": 1, "disagree": 0}, "mean_difference": -0.05, "mean_absolute_difference_as_percent_of_the_mean_size": 1.6, "mean_absolute_difference_in_changes_between_members_as_percent_of_their_mean_size": 2.0}, "PBEsol against r²SCAN": {"on_each_member's_sign": {"agree": 2, "disagree": 0}, "on_each_pair's_order": {"agree": 1, "disagree": 0}, "mean_difference": -0.325, "mean_absolute_difference_as_percent_of_the_mean_size": 10.2, "mean_absolute_difference_in_changes_between_members_as_percent_of_their_mean_size": 9.4}}}]}